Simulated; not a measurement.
{"formula": "Y2GeO5", "space_group": "C2/c", "property": "band gap", "method": {"name": "HSE06, without phonons or spin–orbit coupling, but for the values that name the coupling", "program": "dft"}, "structure": {"cell": {"a": 14.876, "b": 6.838, "c": 10.467, "beta": 121.89}, "sites": [["Y", "8f", 0.0351, 0.2422, 0.4649], ["Y", "8f", 0.1376, 0.1278, 0.8371], ["Ge", "8f", 0.1848, 0.4056, 0.3084], ["O", "8f", 0.0168, 0.0973, 0.8972], ["O", "8f", 0.0842, 0.4953, 0.1341], ["O", "8f", 0.1167, 0.2029, 0.3232], ["O", "8f", 0.1965, 0.1542, 0.6757], ["O", "8f", 0.2043, 0.4258, 0.9458]], "relaxed_in": "r²SCAN", "starting_structure": "a measured one from the Crystallography Open Database"}, "values": {"band_gap_eV": 5.86, "gap_type": "direct", "valence_top_at": "Γ", "conduction_bottom_at": "Γ", "least_direct_gap_eV": 5.86, "band_gap_with_spin_orbit_eV": 5.86}, "ground_state": {"method": "r²SCAN", "program": "dft", "energy_above_hull_meV_per_atom": 0, "band_gap_eV": 4.81, "magnetic_order": "none"}, "notes_on_the_results": {"notes": ["Spin–orbit coupling doesn't change the gap in r²SCAN on this structure, and so is taken not to change HSE06's."], "on_the_method": {"known_error": "In our tests on crystals other than halides to which it gave 4 to 6 eV, HSE06 missed 14 measured band gaps by 0.4 eV on average, nearly always too narrow, and 28 edges of absorption by as much, either way."}}, "run_times": {"this_property": ["HSE06 single point with band energies (32 atoms, 12 k-points, bands at 2 k-points): 3.0 min on 16 vCPUs (AMD EPYC).", "r²SCAN+SOC single point with band energies (32 atoms, 24 k-points, with a search for the band edges): 32 min on 16 vCPUs (AMD EPYC).", "Together these used 9.3 vCPU-hours.", "Of these, the runs added for a study of the band edges with spin–orbit coupling used 8.5 vCPU-hours."]}}